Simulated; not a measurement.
{"material": "Pm-3m NdCd(100) on P6₃/mmc Co(10-10)", "family": "joints between two conductors", "design": {"substrate": "Co", "film": "NdCd", "fit": 1}, "method": "One abrupt interface between two stoichiometric slabs in vacuum, at 0 K, with the film strained to the substrate. Indices are on the axes of each space group's standard setting. Each crystal was relaxed beforehand in r²SCAN+rVV10 in VASP. The learned potential PET-MAD ranked its faces and endings, and with D3 chose the arrangement, and but for magnetic metals and some other magnets set the film's thinning and inner displacements and each slab's far face, which DFT holds as they are. r²SCAN+rVV10 in our DFT code (PAW, 480 eV, dipole correction) relaxed up to 6 Å on each side of the interface, and the same atoms of each slab alone, for up to three pairs of endings. The values are those of the pair with the highest work of separation less the cost of its two cuts, which is the potential's less what the bare slabs gain in DFT.", "check_against_measurements": {"summary": "The works were compared with published values for 30 pairs. The 6 pairs of solid elements, whose values rest on estimated surface energies, were 0.27 J/m² off (root mean square), but the 24 of a metal on a carbide, nitride or boride, mostly measured as liquid drops and then raised by 28% (the median by which the solid metals' calculated surface energies exceed their liquids' measured surface tensions), were 1.3 J/m² too high on average, and their differences hardly beat predicting none (1.15 against 1.26 J/m²). The work functions of 41 faces, nearly all of elements, were 0.31 eV off, and 0.11 eV too low on average. Works between other compounds, and the distance, are unchecked. About a fifth of the library was added after this comparison: most of its magnets, ordered alloys and semimetals, every crystal of over 24 atoms, and those with Pr, Nd or a noble gas.", "properties": {"work of separation": {"bar": "missed, with an error in a change of 1.18 J/m², against a bar of 0.45 and 1.44 for predicting no change", "least_change_taken_as_resolved": "1.45 J/m²"}, "contact potential": {"bar": "missed, with an error in a change of 0.41 eV, against a bar of 0.30 and 0.82 for predicting no change", "least_change_taken_as_resolved": "0.45 eV"}}}, "warnings": ["The 4f electrons of Nd are held in the core, as for a trivalent atom, by pslibrary's PAW files with an added f projector that was set by agreement with VASP.", "Nothing tests how far the two crystals would react in time, or whether this interface could be grown. Other faces, endings or oxygen contents can give very different values."], "substrate": {"formula": "Co", "space_group": "P6_3/mmc", "lattice_lengths_A": [2.466, 2.466, 4.003], "face": "(10-10)", "cells_in_the_ending": 1, "outer_planes_before_relaxing": "Co, Co at 0.7 Å, Co at 2.1 Å, Co at 2.8 Å", "bare_work_function_eV": 4.83}, "film": {"formula": "NdCd", "space_group": "Pm-3m", "lattice_lengths_A": [3.823, 3.823, 3.823], "face": "(100)", "cells_in_the_ending": 1, "outer_planes_before_relaxing": "Nd, Cd at 1.9 Å", "on_the_relaxed_bare_face": "each element's outermost atom lies at a depth of 0.0 Å for Nd and 1.7 Å for Cd", "note": "The lattice lengths are the unstrained crystal's, and the bare levels the strained film's.", "bare_work_function_eV": 2.91}, "fit": "2 cells of NdCd(100) on 3 of Co(10-10), with [010] along [0001], in 29.6 Å² and 52 atoms; the film is strained by +4.7% and −3.2% in the plane and −1.6% along its normal", "values": {"work_of_separation_J_per_m2": 3.38, "shortest_distance_across_A": 2.78, "contact_potential_eV": -1.92}, "standard_errors": {}, "definitions": {"work_of_separation_J_per_m2": "The energy to part the interface into two relaxed slabs, with the film still strained.", "shortest_distance_across_A": "The shortest distance between an atom of the substrate and one of the film.", "contact_potential_eV": "The film's work function less the substrate's, on the bare faces that join."}, "search": ["the learned potential PET-MAD, with D3's dispersion, relaxed 32 placings of 2 pairs of endings, and has a work of separation of 4.40 J/m² for this one", "Co ends, before relaxing and in one cell of its face, in Co, Co at 0.7 Å, Co at 2.1 Å, Co at 2.8 Å", "NdCd ends, before relaxing and in one cell of its face, in Nd, Cd at 1.9 Å", "the potential has no spin, and was given Ni in place of Co and La in place of Nd", "in the search, ferromagnetic Co kept its bulk's structure throughout"], "other_endings": ["in the same DFT with NdCd ending in Cd, Nd at 1.9 Å, which ranks 0.32 J/m² behind: contact potential −0.76 eV and work of separation 3.08 J/m², with a bare work function of 4.07 eV for NdCd and Cd–Co nearest across (its joined cell's furthest atom, of Nd, moved 0.49 Å)"], "bonding": "shortest distance across 2.78 Å (Nd–Co, the film's atom first); contacts within 1.17 times their covalent radii and 0.7 Å of both atoms' shortest: Nd–Co 40.5 per nm² at 2.78–3.53 Å", "structure": {"cell_A": [[0.0, 4.003, 0.0], [-7.399, 0.0, 0.0], [0.0, 0.0, 40.32]], "symbols": "Co Co Co Co Co Co Co Co Co Co Co Co Co Co Co Co Co Co Co Co Co Co Co Co Co Co Co Co Co Co Co Co Co Co Co Co Cd Nd Cd Nd Cd Nd Cd Nd Cd Nd Cd Nd Cd Nd Cd Nd", "substrate_atoms": 36, "positions_from_the_learned_potential_A": [[-3.7, 3.0, 6.65], [-4.93, 1.0, 7.36], [-2.47, 3.0, 8.78], [-3.7, 1.0, 9.5], [-3.7, 3.0, 10.92], [-4.93, 1.0, 11.63], [-2.47, 3.0, 13.06], [-3.7, 1.0, 13.77], [-3.7, 3.0, 15.19], [-4.93, 1.0, 15.9], [-2.47, 3.0, 17.33], [-3.7, 1.0, 18.04], [-1.23, 3.0, 6.65], [-2.47, 1.0, 7.36], [-0.0, 3.0, 8.78], [-1.23, 1.0, 9.5], [-1.23, 3.0, 10.92], [-2.47, 1.0, 11.63], [-0.0, 3.0, 13.06], [-1.23, 1.0, 13.77], [-1.23, 3.0, 15.19], [-2.47, 1.0, 15.9], [-0.0, 3.0, 17.33], [-1.23, 1.0, 18.04], [-6.17, 3.0, 6.65], [-7.4, 1.0, 7.36], [-4.93, 3.0, 8.78], [-6.17, 1.0, 9.5], [-6.17, 3.0, 10.92], [-7.4, 1.0, 11.63], [-4.93, 3.0, 13.06], [-6.17, 1.0, 13.77], [-6.17, 3.0, 15.19], [-7.4, 1.0, 15.9], [-4.93, 3.0, 17.33], [-6.17, 1.0, 18.04], [-3.92, 0.98, 33.67], [-5.77, 2.98, 31.79], [-3.92, 0.99, 29.78], [-5.77, 2.99, 27.78], [-3.92, 0.99, 25.9], [-5.77, 2.99, 23.91], [-3.94, 0.98, 21.96], [-5.77, 2.97, 19.82], [-0.22, 0.98, 33.67], [-2.07, 2.98, 31.79], [-0.22, 0.99, 29.78], [-2.08, 2.99, 27.78], [-0.23, 0.99, 25.9], [-2.09, 2.98, 23.9], [-0.21, 0.98, 21.99], [-2.08, 3.01, 19.83]], "relaxed_positions_A": [[-3.7, 3.0, 6.65], [-4.93, 1.0, 7.36], [-2.47, 3.0, 8.78], [-3.7, 1.0, 9.5], [-3.7, 3.0, 10.92], [-4.93, 1.0, 11.63], [-2.46, 3.0, 13.05], [-3.69, 1.0, 13.76], [-3.7, 3.0, 15.18], [-4.92, 1.0, 15.87], [-2.47, 3.0, 17.27], [-3.73, 1.0, 18.03], [-1.23, 3.0, 6.65], [-2.47, 1.0, 7.36], [0.0, 3.0, 8.78], [-1.23, 1.0, 9.5], [-1.23, 3.0, 10.92], [-2.47, 1.0, 11.63], [0.0, 3.0, 13.06], [-1.24, 1.0, 13.76], [-1.21, 3.0, 15.19], [-2.46, 1.0, 15.9], [-0.01, 3.0, 17.34], [-1.15, 1.0, 18.0], [-6.17, 3.0, 6.65], [-7.4, 1.0, 7.36], [-4.93, 3.0, 8.78], [-6.17, 1.0, 9.5], [-6.17, 3.0, 10.92], [-7.4, 1.0, 11.63], [-4.93, 3.0, 13.05], [-6.16, 1.0, 13.74], [-6.16, 3.0, 15.21], [-7.39, 1.0, 15.85], [-4.86, 3.0, 17.33], [-6.16, 1.0, 17.98], [-3.94, 0.98, 33.55], [-5.79, 2.98, 31.67], [-3.93, 0.99, 29.66], [-5.79, 2.99, 27.66], [-3.94, 0.99, 25.78], [-5.79, 2.99, 23.88], [-3.96, 0.99, 21.98], [-5.85, 2.99, 20.0], [-0.24, 0.98, 33.55], [-2.09, 2.98, 31.67], [-0.23, 0.99, 29.66], [-2.09, 2.99, 27.66], [-0.24, 0.99, 25.78], [-2.1, 2.99, 23.87], [-0.25, 0.99, 22.05], [-2.12, 3.0, 20.02]], "largest_force_eV_per_A": 0.074}, "run_times": ["structure search with the learned potential PET-MAD and D3 (52 atoms): 94 s on 16 vCPUs (AMD EPYC).", "r²SCAN+rVV10 relaxation of a slab in our DFT code, 3 runs (36 to 52 atoms): 30 to 1,250 s each on 16 vCPUs (AMD EPYC, Intel Xeon).", "r²SCAN+rVV10 single point of a slab in our DFT code, 3 runs (36 to 52 atoms): 76 to 1,495 s each on 16 vCPUs (AMD EPYC, Intel Xeon).", "r²SCAN+rVV10 relaxation of a slab in our DFT code, 2 runs (16 atoms): 51 to 141 s each on 16 vCPUs (AMD EPYC, Intel Xeon).", "r²SCAN+rVV10 single point of a slab in our DFT code, 2 runs (16 atoms): 91 to 98 s each on 16 vCPUs (Intel Xeon)."]}